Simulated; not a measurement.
{"formula": "Pb2SeI2", "space_group": "R-3m", "property": "electric field gradients and quadrupole couplings", "method": {"name": "r²SCAN+rVV10", "program": "dft", "known_error": "In our tests on 74 crystals, 83 quadrupole couplings of various elements lay typically 10% from the measured ones, and within 25% four times in five, though small ones can be far off."}, "notes": ["The gradients are for atoms at rest. Vzz is the tensor's principal value of largest size. A coupling is the size of eQVzz/h, for the isotope's tabulated quadrupole moment Q (Stone, IAEA, INDC(NDS)-0833, 2021).", "Spin–orbit coupling is left out, which can move the gradients at and beside Pb and I. In our tests it moved some heavy elements' by next to nothing, and Bi's in Bi₂Se₃ by over half.", "We haven't compared a gradient at Pb with measurement, so the known error doesn't cover it.", "The remaining notes are on the crystal's structure and ground state.", "Without spin–orbit coupling, the gap in r²SCAN+rVV10 of a compound of Pb, Bi or Po can be far wider than the real one, as it is in PbTe and Bi₂Te₃.", "With spin–orbit coupling a gap in r²SCAN+rVV10 is usually too narrow, so it needn't be nearer the real one than the gap without."], "structure": {"cell": {"a": 4.444, "c": 31.991}, "sites": [["Pb", "6c", 0, 0, 0.3872], ["Se", "3a", 0, 0, 0], ["I", "6c", 0, 0, 0.2185]], "relaxed_in": "r²SCAN+rVV10", "starting_structure": "a calculated one, made by putting other elements into a structure from the Materials Project or the Crystallography Open Database and relaxing it with the learned potential PET-OMat"}, "values": {"sites": {"Pb": {"Vzz_1e21_V_per_m2": 0.61, "asymmetry": 0.0}, "Se": {"Vzz_1e21_V_per_m2": -1.96, "asymmetry": 0.0}, "I": {"Vzz_1e21_V_per_m2": 4.91, "asymmetry": 0.0, "Vzz_axis": "along c", "isotope": "127I", "quadrupole_coupling_size_MHz": 81.7, "highest_NQR_line_MHz": 24.5}}}, "ground_state": {"method": "r²SCAN+rVV10", "program": "dft", "energy_above_hull_meV_per_atom": 8, "magnetic_order": "none"}, "notes_on_the_results": {"notes": ["By Löwdin's projections, I's p orbital along the axis of Vzz holds 1.74 electrons, and the two across it 1.75 each on average. These counts move charge from anions to cations, so they compare only between sites with like neighbours, and to about 0.03 electron. In our tests an imbalance of under 0.2 electron followed the gradient poorly."]}, "run_times": {"this_property": ["r²SCAN+rVV10 single point with electric field gradients (5 atoms, 338 k-points): 38 s on 4 vCPUs (Intel Xeon).", "r²SCAN+rVV10 single point (5 atoms, 338 k-points): 34 s on 4 vCPUs (Intel Xeon).", "Together these used 4.8 vCPU-minutes."]}}